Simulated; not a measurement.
{"formula": "AlPS4", "space_group": "I-4", "property": "spin–orbit splittings at the band edges", "method": {"name": "r²SCAN with spin–orbit coupling", "program": "dft", "known_error": "In our tests on 11 semiconductors with no atom heavier than tellurium, r²SCAN's split-off energies were typically 5% under the measured ones (in Carrier and Wei, arXiv:cond-mat/0403409), while its gaps are usually too narrow, and its spin splittings have had only one test against measurement (Sakano et al., arXiv:1205.3005)."}, "notes": ["The bands, and so the gap, were made self-consistent with spin–orbit coupling, with no atom moved.", "Coordinates of k are in the reciprocal axes of the conventional cell.", "The remaining notes are on the crystal's structure and ground state.", "The gap in r²SCAN is typically 20 to 30% too narrow, by our tests."], "values": {"r²SCAN_gap_without_the_coupling_eV": 2.76, "r²SCAN_gap_with_the_coupling_eV": 2.75, "valence_top_at": "zone-boundary point k = (0.5, 0.5, 0)", "conduction_bottom_at": "zone-boundary point k = (0, 0, 1)", "valence_spin_splitting_meV": 0, "valence_spin_splitting_coefficient_α_eV_Å": "under 0.05", "conduction_spin_splitting_meV": 0, "conduction_spin_splitting_coefficient_α_eV_Å": "under 0.05"}, "structure": {"cell": {"a": 5.605, "c": 8.714}, "sites": [["Al", "2a", 0, 0, 0], ["P", "2c", 0, 0.5, 0.25], ["S", "8g", 0.221, 0.2802, 0.374]], "relaxed_in": "r²SCAN", "starting_structure": "a calculated one from the Open Quantum Materials Database"}, "ground_state": {"method": "r²SCAN", "program": "dft", "energy_above_hull_meV_per_atom": 15, "magnetic_order": "none"}, "notes_on_the_results": {"notes": ["Without the coupling, neither edge is a threefold level that lies clear of the other bands, so no split-off energy is given.", "Spins at the valence edge: the band's two branches lie within 1 meV of each other. Near the zone-boundary point k = (0.5, 0.5, 0) they have no splitting that is linear in k, or one with a coefficient under 0.05 eV Å. The fit gives about 0.023, which is too small to be resolved here.", "Spins at the conduction edge: the band's two branches lie within 1 meV of each other. Near the zone-boundary point k = (0, 0, 1) they have no splitting that is linear in k, or one with a coefficient under 0.05 eV Å.", "The remaining notes are on the crystal's structure and ground state.", "The crystal lies 15 meV per atom above another structure of this formula, one from the Materials Project in space group P-42c."]}, "run_times": {"this_property": ["r²SCAN+SOC single point with band energies (6 atoms, 4×4×4 k-mesh, with a search for the band edges over many further k-points): 28 s on 16 vCPUs (Intel Xeon)."]}}